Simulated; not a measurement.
{"material": "amorphous Zn₇₁In₂₉ oxide", "nominal_atomic_percent": {"In": 13.52, "O": 53.38, "Zn": 33.1}, "how_its_cells_were_made": "The learned potential PET-MAD-S 1.6 cooled 6 melts of about 103 atoms (starting temperature 2900 to 3400 K) at 63 to 76 K/ps, with its pressure corrected to DFT's, to 45% of their starting temperature, and then to 300 K in a few ps. VASP, in r²SCAN+rVV10 without spin, then relaxed each glass's atoms and volume at 0 K. Springs kept the hot anions from pairing. So fast a quench leaves more disorder than a real glass has, and the composition may really crystallise or unmix.", "cell": "Number 3 of 6. One cell's values scatter about the glass's.", "atoms_in_the_cell": {"In": 14, "O": 55, "Zn": 34}, "structure": {"method": "A learned potential's quench, last relaxed in r²SCAN+rVV10 by our DFT code.", "cubic_cell_side_angstrom": 10.847, "positions_angstrom": {"In": [[9.34, 4.97, 2.39], [1.3, 7.92, 0.44], [5.81, 7.95, 8.39], [5.06, 0.3, 2.66], [10.8, 8.12, 8.34], [8.79, 7.5, 5.67], [5.76, 9.54, 5.65], [10.04, 1.68, 0.12], [4.02, 1.87, 10.7], [3.17, 6.71, 6.05], [10.07, 9.63, 2.91], [4.28, 7.47, 2.95], [1.6, 4.38, 1.31], [8.41, 10.84, 8.02]], "O": [[0.38, 4.68, 8.9], [6.79, 1.19, 8.92], [5.32, 6.33, 9.87], [6.72, 1.08, 3.76], [4.94, 6.03, 4.63], [5.47, 3.49, 10.5], [9.16, 3.08, 3.35], [6.81, 4.15, 2.17], [10.53, 8.29, 4.64], [3.49, 8.08, 1.07], [2.04, 10.19, 6.36], [4.41, 8.27, 6.67], [2.48, 3.28, 10.56], [6.13, 7.0, 2.11], [8.91, 10.59, 10.08], [4.43, 9.36, 9.08], [2.68, 7.85, 4.25], [8.14, 1.5, 6.45], [4.0, 3.09, 4.86], [1.01, 8.96, 2.15], [5.52, 3.65, 7.41], [3.53, 5.31, 7.7], [7.54, 7.73, 9.68], [1.75, 7.38, 7.51], [9.62, 6.63, 7.39], [8.5, 9.04, 1.77], [10.11, 0.29, 4.43], [8.41, 5.46, 0.49], [4.32, 2.21, 2.02], [6.93, 6.72, 6.95], [6.86, 3.82, 5.07], [6.72, 9.69, 7.49], [8.21, 4.23, 8.73], [10.49, 3.73, 0.77], [3.58, 5.23, 2.02], [2.95, 0.25, 3.39], [1.34, 3.13, 3.31], [2.02, 6.07, 10.64], [7.69, 9.13, 4.75], [2.8, 0.2, 0.35], [8.33, 6.36, 3.86], [9.77, 9.51, 7.17], [10.77, 0.65, 1.79], [10.16, 4.05, 5.82], [3.47, 1.14, 8.71], [10.32, 7.41, 10.29], [5.53, 0.04, 0.65], [0.38, 5.95, 2.27], [4.85, 0.61, 6.15], [0.28, 1.45, 9.25], [8.06, 2.08, 0.66], [1.98, 5.41, 4.92], [5.0, 9.34, 3.72], [1.44, 9.19, 9.48], [1.93, 2.73, 6.89]], "Zn": [[8.05, 6.2, 8.54], [5.03, 3.98, 1.56], [4.14, 9.6, 0.09], [2.87, 9.69, 4.66], [1.95, 5.8, 8.7], [10.13, 5.34, 10.38], [7.19, 2.76, 7.88], [6.85, 6.67, 0.36], [2.92, 1.04, 6.77], [8.64, 3.13, 5.28], [1.42, 2.98, 8.88], [6.11, 5.16, 6.25], [8.19, 0.28, 4.87], [9.93, 4.6, 7.54], [3.56, 4.74, 3.94], [6.61, 5.34, 3.67], [5.22, 0.24, 8.2], [1.74, 0.24, 9.55], [1.75, 10.76, 1.88], [0.19, 9.95, 5.76], [3.87, 6.35, 0.23], [5.74, 2.2, 5.25], [8.87, 8.73, 10.74], [7.2, 0.5, 10.74], [3.66, 3.58, 6.76], [0.95, 6.95, 3.83], [1.09, 3.74, 5.32], [4.93, 4.61, 9.01], [10.68, 1.9, 3.29], [7.45, 8.06, 3.03], [2.97, 2.17, 3.48], [2.85, 9.01, 7.93], [7.46, 3.8, 10.73], [7.51, 2.39, 2.55]]}}, "density": {"method": "The volume that VASP's r²SCAN+rVV10 gave after the learned potential's quench.", "known_error": "It was 4% from the measured density (root mean square) in 45 oxide glasses and dense films.", "g_per_cm3": 6.13}, "thermal_conductivity": {"method": "Calculated by the harmonic theory of Allen and Feldman, in r²SCAN+rVV10 without spin, by our plane-wave PAW DFT code. That relaxed the cell's atoms again at its volume, to 0.003 eV/Å, and found its force constants by perturbation theory, at 500 eV and Γ. They were interpolated to 4×4×4 wavevectors, with the long-ranged forces of the Born charges. A mode's diffusivity sums its couplings to the others by the heat flux, and we gave that sum's delta function a Gaussian's standard deviation of 0.9 meV, which is four spacings of the lower half of the modes. The modes have Bose–Einstein statistics, and the structure is frozen at every temperature. Anharmonicity, the long free paths of sound waves, any electrons' heat and a film's interfaces are left out.", "known_error": "It usually reads low, and it failed its check on films. For about 55 bulk oxide glasses at room temperature, it gave a median 0.8 of the measured value, and 0.65 to 1.1 for eight in ten. About a quarter of those were measured as diffusivities, which we multiplied by our own heat capacities. For 19 oxide and nitride films the median was 0.8 too, but that range was 0.5 to 1.6, and it predicted the changes between one laboratory's films no better than assuming none. In–Zn and In–Ga–Zn oxides read 0.45 to 0.75, and no oxide of Hf or Zr could be checked. Other temperatures are nearly unchecked, and the cold values can be much lower still, as Si₃N₄'s was at 100 K.", "at_300_k_w_per_m_k": 0.786, "along_x_y_and_z_at_300_k_w_per_m_k": [0.779, 0.792, 0.788], "by_temperature_w_per_m_k": {"100 K": 0.468, "150 K": 0.599, "200 K": 0.687, "250 K": 0.746, "300 K": 0.786, "400 K": 0.834, "500 K": 0.859, "600 K": 0.874}}, "dielectric_response": {"method": "Perturbation theory in r²SCAN+rVV10 by our DFT code, on a shifted 2×2×2 mesh, with the ions' part from the harmonic modes at Γ. One soft mode can dominate that part in a cell.", "known_error": "These weren't themselves checked against measurements. In 356 oxide cells both constants were a median 2% above those of a method in VASP, whose static constant erred by about 25% against measured oxides. That one was 1.6 to 1.8 times too high for five of nine films with much La or Zr, and only 0.4 to 0.6 of the four highest measured constants, those of Nb₂O₅, SrTa₂O₆, LaLuO₃ and a bismuth borate.", "electronic_dielectric_constant": 4.56, "static_dielectric_constant": 13.9, "mean_born_charges_e": {"In": 3.22, "O": -2.12, "Zn": 2.11}}, "run_times": ["r²SCAN+rVV10 relaxation, perturbation theory with a field and Allen–Feldman sums in our DFT code (103 atoms): 845 s on 16 vCPUs (AMD EPYC)."]}